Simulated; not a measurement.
{"formula": "AgAlSe2", "space_group": "I-42d", "property": "barrier to an ion's migration", "of": {"ion": "Ag", "charge": 1, "mechanism": "vacancy", "path": "the easiest"}, "method": {"name": "HSE06 in a supercell, on paths from nudged elastic bands in the learned potential PET-MAD", "program": "The DFT code, with UPET 0.3.1 and ASE 3.30 for the paths", "known_error": "In our tests on 21 barriers of charged defects in insulators, nearly all of them vacancies, HSE06 missed the measured one by 0.16 eV on average and was too low in 17, where r²SCAN missed by 0.13 eV."}, "notes": ["The barrier is the least energy, above the lowest form of one isolated vacancy, at which the hops that were found join into an endless path. The energy to make the vacancy, its binding to other defects, and zero-point motion are left out.", "The supercell has 64 atoms and repeats every 12.0 Å, with the crystal's lattice held. The vacancy is made by removing Ag⁺, against a uniform background charge, so no polaron goes with it. The lattice is r²SCAN's, and HSE06's own could give another barrier. The potential has no notion of charge, so its own energies may be those of another charge.", "The potential's own values, the neighbours at the saddle and the size corrections come from structures that the learned potential PET-MAD relaxed and DFT didn't. The potential was trained on r²SCAN, and has no notion of charge.", "Each energy has its own size correction, for the strain between the defect and its periodic copies, which the potential finds in a cell of 320 atoms.", "HSE06 samples the supercell's whole zone with one special k-point.", "The search follows a limited number of forms and hops, and can miss a lower path.", "Fixed settings of the search for hops, unless a run says otherwise: BFGS relaxes the defect's forms to 0.015 eV/Å or for 150 steps, whichever comes first. A band starts with 5 to 9 images between its ends, and has springs of 1 eV/Å² and the improved tangent. FIRE moves it to 0.3 eV/Å or for 25 steps, and then, with its top image climbing and looser limits for the others, to 0.04 eV/Å or for 80 steps. A band that passes a resting place is split there. A top image that hasn't settled is then moved on its own, by BFGS. A hop is given up if its ends relax to other places, if over 0.12 eV/Å is left on its top image, or if an atom jumps over 2.2 Å between images. In a larger cell BFGS relaxes each form and saddle to 0.01 eV/Å or for 110 steps, with a saddle kept from moving along its band. Any band still running 120 minutes into the search is stopped, and so is any relaxation at 180 minutes.", "Fixed settings of DFT's correction of a hop: it takes up to 10 quasi-Newton steps, which start from the potential's force constants and move no atom over 0.2 Å. They end once the next is predicted to change the energy by under 0.02 eV, or 0.06 after the last that is allowed, and that change is added. A saddle whose first forces reach 0.15 eV/Å (rms) is also tested by a step off it, if any step is left. HSE06 takes its own such steps after the semilocal functional's, from that one's geometry and force constants wherever it has settled the cell.", "The remaining notes are on the crystal's structure and ground state.", "r²SCAN puts Cu's and Ag's filled d levels too high, so such a compound's gap is typically 0.6 to 1.1 eV too narrow, and can close."], "caution": "Some of these results are doubtful; see the notes after them.", "structure": {"cell": {"a": 6, "c": 10.939}, "sites": [["Ag", "4a", 0, 0, 0], ["Al", "4b", 0, 0, 0.5], ["Se", "8d", 0.2876, 0.25, 0.125]], "relaxed_in": "r²SCAN", "starting_structure": "a measured one from the Crystallography Open Database"}, "values": {"barrier_eV": 0.38, "path_crosses_the_crystal": "in all three directions", "hops_calculated_in_DFT": [{"between": "two Ag sites", "length_Å": 4.06, "direction": "along ⟨201⟩", "saddle_above_the_lowest_form_eV": 0.38}], "neighbours_of_the_moving_ion": {"at_the_limiting_saddle": "3 Se at 2.58 to 2.74 Å, 2 more Se at 3.09 Å and 2 Al at 3.17 Å", "nearest_other_atom_there": "Se at 3.72 Å", "nearest_Se_there_had_they_not_moved": "2.37 to 2.89 Å", "nearest_Se_when_it_is_on_its_lattice_site": "4 at 2.66 Å"}, "size_correction_in_the_barrier_eV": -0.01, "by_the_learned_potential_alone": {"barrier_eV": 0.41, "energies_along_the_limiting_hop_without_size_correction_eV": [0.0, 0.11, 0.27, 0.38, 0.43, 0.37, 0.27, 0.11, 0.0], "limiting_hop_bows_by_Å": 0.7}}, "ground_state": {"method": "r²SCAN", "program": "dft", "energy_above_hull_meV_per_atom": 0, "magnetic_order": "none"}, "notes_on_the_results": {"notes": ["For the vacancy and the saddle, DFT's energy is that of a structure which the potential relaxed and DFT didn't, since DFT's forces on it were already small.", "For comparison, r²SCAN by the DFT code puts the limiting saddle 0.37 eV above the same form of the vacancy, with the same correction for the cell's size, where HSE06 has 0.38. The semilocal functional's forces were already small for the vacancy and the saddle, which it left as the potential had relaxed them.", "On the vacancy and the saddle as the potential had relaxed them, HSE06 found forces of 0.05 and 0.05 eV/Å (rms), so small that the gain from relaxing was only estimated.", "In the supercell the potential has 0.43 eV for the saddle that limits its own easiest path, and on the same structures, with no atom moved, a second potential, PET-OMat, has 0.39 eV."]}, "run_times": {"this_property": ["HSE06 single point, 3 runs: from 8 s (8 atoms, 32 k-points) to 67 s (63 atoms, 1 k-point, charged cell) on 16 vCPUs (AMD EPYC), summing to 2.4 min.", "r²SCAN single point, 3 runs: from 3 s (8 atoms, 32 k-points) to 24 s (63 atoms, 1 k-point, charged cell) on 4 vCPUs (AMD EPYC), summing to 50 s.", "The learned potential PET-MAD, relaxations and nudged elastic bands for a vacancy's hops (63 atoms, at least 1 path, minima and saddles relaxed again with 319 atoms): 50 s on 16 vCPUs (Intel Xeon).", "The learned potential PET-MAD, finite-difference Hessian to precondition DFT's steps, 2 runs (63 atoms): 44 to 45 s each on 4 vCPUs (AMD EPYC).", "Together these used 60 vCPU-minutes."]}}